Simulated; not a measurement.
{"reaction": "[Ce(C₂H₄O₂)(OH)(H₂O)₇]³⁺ + C₂H₃O₂⁻ ⇌ [Ce(C₂H₃O₂)₂(H₂O)₆]²⁺ + 2 H₂O", "what": "Binding of C₂H₃O₂⁻, to give Ce(IV) with 2 × acetate, at a net charge of +2", "ligand": {"name": "acetate", "as_a_neutral_molecule": "C₂H₄O₂", "SMILES_without_its_movable_protons,_and_with_its_donors_numbered": "[O-:1]C(C)=[O:2]"}, "about": "An equilibrium in water at 25 °C and infinite dilution, of the sort that decides what wet etches, cleans and polishes dissolve and keep in solution. A complex here has one central atom, and is given in its lowest form found, with whatever number of bound waters that has. Ions and ligands are crossed to fill series, so many of these species would really precipitate, polymerise or react further, or form too slowly to be seen, and none of that is considered.", "series": ["Binding of C₂H₃O₂⁻, to give M(IV) with 2 × acetate, at a net charge of +2", "Binding of L, with a charge of −1, to give Ce(IV) with 2 × L, at a net charge of +2", "Binding of C₂H₃O₂⁻, to give Ce(IV) with n × acetate, at a net charge of +4 − n"], "method": {"solvent": "There are two models of the water, both inside a continuum. The fuller one gives each solute 12 explicit outer waters, beyond any that are bound to its centre. The other has no outer waters. The continuum has no hydrogen bonds, and hydrates small or highly charged ions too weakly, so without outer waters a reaction that neutralises charge is often too favourable by many powers of ten.", "structures": "The learned potential OrbMol-v2, with a cheap continuum and corrections from DFT, searched the number of bound waters, the donors, the protons' places, the shape and the conformation. The lowest forms were then relaxed in B3LYP-D4 by PySCF, in C-PCM water with SMD's radii, with def2-SVP on H to F, def2-TZVP on heavier atoms (less the main groups' f functions), and diffuse functions on N, chalcogens and halogens. They were ranked by their free energy in ωB97M-V, the main method, less 8 kJ/mol for each bound water, which is our estimate of its gain from outer waters. The lowest was given outer waters, as were any close second and any likely form with one or two more bound waters, which may last only among outer ones. The lowest of those was then taken, by that method and the potential's vibrations, or by DFT's own where those were in doubt. It's used in every method. The model with no outer waters uses the form from which that cluster was begun, which needn't be its own lowest. Except under its clusters, a species is described below as it is with no outer waters.", "outer_waters": "The learned potential searched about 250 arrangements of the outer waters on that form, and B3LYP-D4 relaxed the whole of the likeliest cluster in which the solute keeps its protons and ligands. Its vibrations are from one-sided differences of DFT's forces, less the potential's estimate of their anharmonic error. A solute X has the chemical potential of X(H₂O)₁₂, less that of (H₂O)₁₂ at a twelfth of the liquid's concentration. One minimum so stands for the liquid's many arrangements. Bound waters may come off as it relaxes, which leaves more than 12 outer ones, and those further ones are subtracted at water's own chemical potential. The solute's conformation isn't searched again among the waters, so it may keep an inner hydrogen bond that they would really open. A free ligand, or an ion with only water's ligands, usually has the mean of two or three independent searches. Any CCSD(T) value with outer waters is ωB97M-V's, plus what CCSD(T) changes in the reaction without them, in which each proton is for this counted as H₃O⁺ less H₂O. There is none if a species has another form among the waters.", "free_energies": "All methods share the terms for nuclear motion: a rigid rotor with B3LYP-D4's unscaled harmonic vibrations, from differences of its forces, with Grimme's free-rotor entropy for modes under about 100 cm⁻¹. Small imaginary wavenumbers, which waters' nearly free turns often give, count as real. The terms include the spin's multiplicity and the symmetry number, which for a complex and its clusters is that of its donors on the nearest ideal polyhedron, halved if it's chiral and its ligand isn't. A linear complex has the whole molecule's, if that is larger. Other forms, conformers and orbital degeneracy aren't counted. Solutes are at 1 mol/L, and water is the pure liquid.", "stand_ins": "So it searched again, with a closed-shell element standing in for the centre, for the forms and outer waters of [Ce(C₂H₄O₂)(OH)(H₂O)₇]³⁺, and for the forms and outer waters of [Ce(C₂H₃O₂)₂(H₂O)₆]²⁺. DFT relaxed both results with the real element, and the second was taken if it was clearly lower or a new form.", "energies": "Final energies are single points by PySCF, in the def2-TZVPD basis with density fitting, in SMD's continuum of water at 25 °C, with SMD18's radii for Br and I and at least 2 Å for each metal. Elements past Kr have def2's scalar-relativistic core potentials, and there is no other relativity, no spin–orbit coupling and no counterpoise correction. The second continuum is C-PCM, with 1.2 times the van der Waals radii (1.32 Å for H, and at least 2.4 Å for metals) and no surface tensions. The values in a vacuum are on the same structures. There most ions with two or more negative charges don't bind their last electrons, which only the basis holds in. Ce has def2-TZVP, with no diffuse functions.", "water": "With outer waters, a water molecule's chemical potential is the step from (H₂O)₁₂ to (H₂O)₁₃, by the means of about 16 searches of each. Without them, it's that of one molecule in the continuum, at 55.34 mol/L.", "properties": "Charges, spins and Wiberg's bond orders are of ωB97M-V's orbitals in SMD, in intrinsic atomic orbitals that are built on the free atoms' Hartree–Fock orbitals. The frontier levels are that calculation's too, where the lowest empty one is often a diffuse state, and the dipole is about the centre of mass.", "tests": "Of 464 species that were searched again with twice the starts, 13 came out over 14 kJ/mol lower with outer waters, which is 2.5 powers of ten in a constant, and 13 as much higher. The largest fall was 25 kJ/mol. Of 925 searches of outer waters on ions that had several, 1 ended over 25 kJ/mol above their middle one, or the lower of two. Such a stray is left out, but wouldn't be noticed in a complex with a ligand, which nearly always has only one. In 189 reactions with no outer waters, ωB97M-V/def2-QZVPPD was 2.9 kJ/mol from the main method on average (4.2% of their free energies' mean size). In 189 reactions with no outer waters, ωB97M-V by Psi4 was 0.9 kJ/mol from the main method on average (1.3% of their free energies' mean size).", "runs": "The runs below include those on rival forms, whose warnings needn't apply to the forms that are used."}, "results": [{"model": "with 12 outer waters", "equation": "[Ce(C₂H₄O₂)(OH)(H₂O)₇]³⁺ + C₂H₃O₂⁻ ⇌ [Ce(C₂H₃O₂)₂(H₂O)₆]²⁺ + 2 H₂O", "known_error": "Against 553 binding constants that were measured, or follow from measured constants, ωB97M-V's values with 12 outer waters were 2.5 powers of ten off on average (50% of their mean size), with a mean error of +1.8. The other methods' average misses were: PBE0-D3(BJ) 3.3, r²SCAN-D4 2.9, CCSD(T) 2.5 (on 131). Between like-charged cases that differ only in the ion or the ligand, the 2741 changes were off by 67% of their measured mean size, and 92% of the 1754 of a power of ten or more had the right sign. Within one oxidation state, the 2708 changes were off by 67% of their measured mean size, and 92% of the 1736 of a power of ten or more had the right sign. The check of ωB97M-V, whose marks were 2 powers of ten, 50% and 85%, was missed. For the 270 with a ligand that we class, like this one, as binding by one donor, the mean error was +0.3, with a standard deviation of 1.9. For the 51 with this case's charges, the mean error was +0.3, with a standard deviation of 2.1. For the 17 with this ligand, the mean error was +0.6, with a standard deviation of 1.3. Too few have this ion to give an error for those.", "scatter": "Independent searches of one solute's outer waters scatter by about 6 kJ/mol, which here is a standard deviation of about 1.5 in the value.", "log₁₀ K of binding": {"ωB97M-V": 5.8, "PBE0-D3(BJ)": 3.6, "r²SCAN-D4": 6.5}, "agreement": "The 3 methods agree in sign, and span 2.9, or 50% of ωB97M-V's value. They share the structures and the model of the water, whose errors aren't in that spread."}, {"model": "with no outer waters", "equation": "[Ce(C₂H₄O₂)(OH)(H₂O)₇]³⁺ + C₂H₃O₂⁻ ⇌ [Ce(C₂H₃O₂)₂(H₂O)₆]²⁺ + 2 H₂O", "known_error": "Against 553 binding constants that were measured, or follow from measured constants, ωB97M-V's values with no outer waters were 9.3 powers of ten off on average (185% of their mean size), with a mean error of +9.3. The other methods' average misses were: PBE0-D3(BJ) 10.0, r²SCAN-D4 10.1, LC-ωPBE-D3(BJ) 10.4, CCSD(T) 9.1 (on 188). Between like-charged cases that differ only in the ion or the ligand, the 2741 changes were off by 121% of their measured mean size, and 93% of the 1754 of a power of ten or more had the right sign. Within one oxidation state, the 2708 changes were off by 120% of their measured mean size, and 93% of the 1736 of a power of ten or more had the right sign. The check of ωB97M-V, whose marks were 2 powers of ten, 50% and 85%, was missed. For the 270 with a ligand that we class, like this one, as binding by one donor, the mean error was +6.9, with a standard deviation of 5.1. For the 51 with this case's charges, the mean error was +10.5, with a standard deviation of 5.4. For the 17 with this ligand, the mean error was +5.8, with a standard deviation of 2.4. Too few have this ion to give an error for those.", "log₁₀ K of binding": {"ωB97M-V": 14.4, "PBE0-D3(BJ)": 13.4, "r²SCAN-D4": 16.6, "LC-ωPBE-D3(BJ)": 12.9}, "agreement": "The 4 methods agree in sign, and span 3.7, or 26% of ωB97M-V's value. They share the structures and the model of the water, whose errors aren't in that spread.", "in_another_continuum": {"ωB97M-V in C-PCM": 23.6}}], "free_energy's_parts_kJ_per_mol": {"ωB97M-V energy in a vacuum": -1237.7, "ωB97M-V SMD solvation": 1162.1, "B3LYP-D4 nuclear motion, with spin and symmetry": -6.4, "total with no outer waters": -82.0, "ωB97M-V change to the model with outer waters": 49.2, "total with 12 outer waters": -32.9}, "species": [{"species": "[Ce(C₂H₄O₂)(OH)(H₂O)₇]³⁺", "spin": "singlet", "coordination_number": 9, "shape": "capped square antiprismatic", "bonds_to_the_centre": [{"donor": "carboxyl O of C₂H₄O₂", "B3LYP-D4_lengths_Å": [2.453], "ωB97M-V_bond_orders": [0.42]}, {"donor": "OH", "B3LYP-D4_lengths_Å": [2.055], "ωB97M-V_bond_orders": [1.38]}, {"donor": "H₂O", "B3LYP-D4_lengths_Å": [2.496, 2.534, 2.542, 2.553, 2.553, 2.56, 2.564], "ωB97M-V_bond_orders": [0.39, 0.35, 0.35, 0.35, 0.34, 0.34, 0.32]}], "ωB97M-V_charges_e": {"Ce": 1.45, "C₂H₄O₂": 0.19, "H₂O, on average": 0.21, "OH": -0.14}, "the_ligands'_movable_protons_are_on": {"carboxyl O": 1}, "most_positive_proton": {"on": "O", "ωB97M-V_charge_e": 0.443, "B3LYP-D4_bond_length_Å": 0.972}, "ωB97M-V_levels_eV": {"highest filled": -11.613, "lowest empty": -2.438}, "ωB97M-V_dipole_D": 10.84, "ωB97M-V_SMD_solvation_energy_kJ_per_mol": -1759.5, "B3LYP-D4_zero_point_energy_kJ_per_mol": 642.5, "symmetry_number": 0.5, "searched": {"relaxations by the learned potential": 704, "constitutions ranked by DFT": 90, "forms that DFT began to relax": 22}, "other_forms": [{"form": "[Ce(C₂H₃O₂)(H₂O)₈]³⁺", "spin": "singlet", "shape": "capped square antiprismatic", "donors": {"carboxyl O of C₂H₃O₂": 1, "H₂O": 8}, "free_energy_above_it_with_no_outer_waters_kJ_per_mol": {"ωB97M-V": -0.2, "PBE0-D3(BJ)": -3.1, "r²SCAN-D4": -8.4, "LC-ωPBE-D3(BJ)": 4.9}}, {"form": "[Ce(C₂H₄O₂)(OH)(H₂O)₆]³⁺", "spin": "singlet", "shape": "square antiprismatic", "donors": {"carboxyl O of C₂H₄O₂": 1, "H₂O": 6, "OH": 1}, "the_ligands'_movable_protons_are_on": {"carboxyl O": 1}, "free_energy_above_it_with_no_outer_waters_kJ_per_mol": {"ωB97M-V": 6.0, "PBE0-D3(BJ)": 2.1, "r²SCAN-D4": 10.1, "LC-ωPBE-D3(BJ)": 0.0}}], "forms_compared_with_outer_waters": {"about": "Each is from its own search, and as DFT left it. Their free energies are by ωB97M-V and the learned potential's vibrations, and are unsure by about 10 kJ/mol. ", "forms": [{"form": "[Ce(C₂H₄O₂)(OH)(H₂O)₇]³⁺", "spin": "singlet", "shape": "capped square antiprismatic", "donors": {"carboxyl O of C₂H₄O₂": 1, "H₂O": 7, "OH": 1}, "the_ligands'_movable_protons_are_on": {"carboxyl O": 1}, "free_energy_kJ_per_mol": 0}, {"form": "[Ce(C₂H₃O₂)(H₂O)₈]³⁺", "spin": "singlet", "shape": "capped square antiprismatic", "donors": {"carboxyl O of C₂H₃O₂": 1, "H₂O": 8}, "free_energy_kJ_per_mol": 21}]}, "its_clusters_with_outer_waters": [{"hydrogen_bonds_given_to_the_outer_waters": 13, "hydrogen_bonds_taken_from_them": 4, "ωB97M-V_charge_on_them_e": 0.73, "B3LYP-D4_bonds_to_the_centre_Å": {"carboxyl O of C₂H₄O₂": [2.606], "OH": [2.06], "H₂O": [2.423, 2.488, 2.493, 2.523, 2.567, 2.576, 2.684]}, "ωB97M-V_chemical_potential_less_that_with_no_outer_waters_kJ_per_mol": -42.5}]}, {"species": "C₂H₃O₂⁻", "spin": "singlet", "ωB97M-V_most_negative_donor's_charge_e": -0.8, "ωB97M-V_levels_eV": {"highest filled": -9.431, "lowest empty": 1.207}, "ωB97M-V_dipole_D": 5.56, "ωB97M-V_SMD_solvation_energy_kJ_per_mol": -301.2, "B3LYP-D4_zero_point_energy_kJ_per_mol": 126.5, "symmetry_number": 1, "searched": {"relaxations by the learned potential": 132, "constitutions ranked by DFT": 1, "forms that DFT began to relax": 1}, "its_clusters_with_outer_waters": [{"hydrogen_bonds_given_to_the_outer_waters": 0, "hydrogen_bonds_taken_from_them": 5, "ωB97M-V_charge_on_them_e": -0.38, "ωB97M-V_chemical_potential_less_that_with_no_outer_waters_kJ_per_mol": -10.3}, {"hydrogen_bonds_given_to_the_outer_waters": 0, "hydrogen_bonds_taken_from_them": 6, "ωB97M-V_charge_on_them_e": -0.39, "ωB97M-V_chemical_potential_less_that_with_no_outer_waters_kJ_per_mol": -15.6}, {"hydrogen_bonds_given_to_the_outer_waters": 0, "hydrogen_bonds_taken_from_them": 5, "ωB97M-V_charge_on_them_e": -0.39, "ωB97M-V_chemical_potential_less_that_with_no_outer_waters_kJ_per_mol": -14.6}]}, {"species": "[Ce(C₂H₃O₂)₂(H₂O)₆]²⁺", "spin": "singlet", "coordination_number": 10, "shape": "bicapped square antiprismatic", "bonds_to_the_centre": [{"donor": "carboxyl O of C₂H₃O₂", "B3LYP-D4_lengths_Å": [2.418, 2.433, 2.444, 2.457], "ωB97M-V_bond_orders": [0.51, 0.49, 0.5, 0.49]}, {"donor": "H₂O", "B3LYP-D4_lengths_Å": [2.489, 2.495, 2.509, 2.516, 2.527, 2.553], "ωB97M-V_bond_orders": [0.39, 0.39, 0.38, 0.37, 0.36, 0.35]}], "ωB97M-V_charges_e": {"Ce": 1.4, "C₂H₃O₂, on average": -0.35, "H₂O, on average": 0.22}, "most_positive_proton": {"on": "O", "ωB97M-V_charge_e": 0.437, "B3LYP-D4_bond_length_Å": 0.972}, "ωB97M-V_levels_eV": {"highest filled": -11.106, "lowest empty": -2.543}, "ωB97M-V_dipole_D": 4.46, "ωB97M-V_SMD_solvation_energy_kJ_per_mol": -837.0, "B3LYP-D4_zero_point_energy_kJ_per_mol": 646.7, "symmetry_number": 1.0, "searched": {"relaxations by the learned potential": 440, "constitutions ranked by DFT": 64, "forms that DFT began to relax": 18}, "other_forms": [{"form": "[Ce(C₂H₃O₂)₂(H₂O)₅]²⁺", "spin": "singlet", "shape": "capped square antiprismatic", "donors": {"carboxyl O of C₂H₃O₂": 4, "H₂O": 5}, "free_energy_above_it_with_no_outer_waters_kJ_per_mol": {"ωB97M-V": -5.9, "PBE0-D3(BJ)": -13.1, "r²SCAN-D4": -1.8, "LC-ωPBE-D3(BJ)": -13.9}}, {"form": "[Ce(C₂H₃O₂)₂(H₂O)₆]²⁺", "spin": "singlet", "shape": "dodecahedral", "donors": {"carboxyl O of C₂H₃O₂": 2, "H₂O": 6}, "free_energy_above_it_with_no_outer_waters_kJ_per_mol": {"ωB97M-V": 8.9, "PBE0-D3(BJ)": -9.9, "r²SCAN-D4": 7.5, "LC-ωPBE-D3(BJ)": -2.5}}, {"form": "[Ce(C₂H₃O₂)₂(H₂O)₇]²⁺", "spin": "singlet", "shape": "capped square antiprismatic", "donors": {"carboxyl O of C₂H₃O₂": 2, "H₂O": 7}, "free_energy_above_it_with_no_outer_waters_kJ_per_mol": {"ωB97M-V": 23.0, "PBE0-D3(BJ)": 10.2, "r²SCAN-D4": 18.0, "LC-ωPBE-D3(BJ)": 19.3}}], "B3LYP-D4_harmonic_wavenumbers_cm⁻¹": "41 46 52 52 59 65 85 85 93 105 110 113 133 137 140 144 147 159 160 165 170 176 185 188 198 199 216 221 229 237 244 250 256 258 282 345 351 357 372 375 430 468 473 505 510 520 524 531 569 607 610 681 695 958 963 1007 1010 1045 1046 1345 1348 1382 1384 1414 1415 1488 1493 1507 1510 1554 1557 1563 1565 1567 1568 3043 3044 3132 3132 3172 3172 3740 3742 3743 3744 3744 3748 3823 3824 3825 3825 3826 3828", "B3LYP-D4_atoms_Å": "Ce 0.000 0.000 0.000; O 1.158 2.105 -0.383; C 1.428 1.866 -1.603; C 2.128 2.873 -2.456; O 1.050 0.747 -2.076; H 2.635 2.385 -3.298; H 1.364 3.560 -2.857; H 2.835 3.460 -1.855; O 0.269 -2.208 0.948; C -0.392 -1.971 2.012; C -0.646 -3.043 3.020; O -0.854 -0.797 2.161; H -1.568 -3.570 2.722; H -0.802 -2.609 4.017; H 0.179 -3.768 3.029; O -1.335 1.710 1.219; O -2.293 -1.056 -0.111; O -0.225 -1.616 -1.887; O -1.524 1.370 -1.522; O 2.377 -0.776 -0.283; O 1.468 0.569 1.953; H 2.586 -1.079 -1.181; H -2.922 -0.687 0.530; H 2.111 1.267 1.746; H 0.484 -1.557 -2.548; H -2.452 1.392 -1.239; H -1.080 2.631 1.044; H -2.726 -0.986 -0.977; H -1.324 1.606 2.185; H -1.536 1.061 -2.442; H 2.598 -1.517 0.305; H -0.282 -2.552 -1.633; H 0.986 0.875 2.739", "forms_compared_with_outer_waters": {"about": "Each is from its own search, and as DFT left it. Their free energies are by ωB97M-V and the learned potential's vibrations, and are unsure by about 10 kJ/mol. ", "forms": [{"form": "[Ce(C₂H₃O₂)₂(H₂O)₆]²⁺", "spin": "singlet", "shape": "bicapped square antiprismatic", "donors": {"carboxyl O of C₂H₃O₂": 4, "H₂O": 6}, "free_energy_kJ_per_mol": 0}, {"form": "[Ce(C₂H₃O₂)₂(H₂O)₅]²⁺", "spin": "singlet", "shape": "capped square antiprismatic", "donors": {"carboxyl O of C₂H₃O₂": 4, "H₂O": 5}, "free_energy_kJ_per_mol": 1}]}, "its_clusters_with_outer_waters": [{"hydrogen_bonds_given_to_the_outer_waters": 11, "hydrogen_bonds_taken_from_them": 3, "ωB97M-V_charge_on_them_e": 0.56, "B3LYP-D4_bonds_to_the_centre_Å": {"carboxyl O of C₂H₃O₂": [2.457, 2.461, 2.483, 2.536], "H₂O": [2.417, 2.489, 2.495, 2.509, 2.514, 2.515]}, "ωB97M-V_chemical_potential_less_that_with_no_outer_waters_kJ_per_mol": -24.9}], "the_first_cluster's_B3LYP-D4_atoms_Å": "Ce 0.000 0.000 0.000; O 0.811 2.291 -0.385; C 1.377 2.068 -1.507; C 2.171 3.140 -2.184; O 1.271 0.909 -1.997; H 2.316 2.908 -3.246; H 1.679 4.114 -2.059; H 3.156 3.192 -1.691; O 0.560 -2.033 1.261; C -0.358 -1.893 2.131; C -0.590 -2.935 3.181; O -1.092 -0.862 2.057; H -1.269 -3.694 2.756; H -1.071 -2.496 4.065; H 0.352 -3.430 3.451; O -1.778 1.499 0.906; O -1.922 -1.528 -0.411; O 0.508 -1.705 -1.635; O -1.446 0.918 -1.842; O 2.496 -0.259 0.157; O 0.981 0.864 2.141; H 2.888 -0.655 -0.656; H -2.729 -1.171 0.027; H 1.509 1.695 2.046; H 1.407 -1.722 -2.028; H -2.420 0.743 -1.823; H -1.819 2.419 0.535; H -2.156 -1.623 -1.362; H -1.643 1.633 1.879; H -1.140 0.528 -2.703; H 2.741 -0.844 0.891; H 0.028 -2.542 -1.874; H 0.268 1.116 2.769; O -2.735 -1.768 -3.136; H -2.092 -1.229 -3.640; H -3.423 -1.121 -2.870; O -1.107 2.070 3.461; H -1.670 2.013 4.247; H -0.907 3.026 3.310; O -4.007 -0.083 0.653; H -3.326 0.591 0.884; H -4.554 -0.216 1.441; O -0.384 4.508 2.488; H -0.555 5.389 2.854; H -0.846 4.482 1.618; O -1.348 3.562 -2.588; H -1.420 2.617 -2.304; H -2.225 3.782 -2.938; O -4.132 0.364 -2.004; H -4.346 0.236 -1.050; H -4.731 1.050 -2.332; O -0.956 -3.839 -2.379; H -1.708 -3.309 -2.716; H -0.605 -4.302 -3.155; O -0.180 2.513 -4.970; H -0.631 2.887 -5.742; H -0.550 2.995 -4.197; O 3.081 -1.149 -2.374; H 3.838 -1.490 -2.874; H 2.844 -0.289 -2.767; O 2.089 3.373 1.788; H 1.788 3.198 0.871; H 1.328 3.866 2.165; O -0.728 -0.066 -4.269; H -0.537 0.833 -4.642; H 0.137 -0.491 -4.167; O -1.795 4.099 0.115; H -2.674 4.507 0.147; H -1.555 4.073 -0.842"}], "run_times": ["a search by a learned potential (OrbMol-v2, with a cheap continuum), with single points by B3LYP-D4 in C-PCM water in PySCF, 3 runs (3 to 35 atoms): 18 to 1,427 s each on 8 vCPUs (AMD EPYC, Intel Xeon).", "relaxation of the likeliest forms by B3LYP-D4 in C-PCM water, in PySCF, 6 runs (32 to 36 atoms): 658 to 3,894 s each on 16 vCPUs (AMD EPYC, Intel Xeon).", "a search by a learned potential (OrbMol-v2, with a cheap continuum), with single points and forces by B3LYP-D4 in C-PCM water in PySCF, 2 runs (35 atoms): 1,779 to 1,872 s each on 8 vCPUs (AMD EPYC).", "a search by a learned potential (OrbMol-v2, with a cheap continuum and a closed-shell stand-in for the centre), with single points and forces by B3LYP-D4 in C-PCM water in PySCF (32 atoms): 1,668 s on 8 vCPUs (Intel Xeon).", "relaxation of the likeliest forms by B3LYP-D4 in C-PCM water, in PySCF, 2 runs (3 to 7 atoms): 17 to 29 s each on 4 vCPUs (AMD EPYC).", "vibrations by B3LYP-D4 in C-PCM water, in PySCF, 2 runs (3 to 7 atoms): 5 to 31 s each on 4 vCPUs (AMD EPYC).", "def2-TZVPD single points in PySCF, in four functionals in SMD water, and in ωB97M-V also in C-PCM and a vacuum, 2 runs (3 to 7 atoms): 11 to 64 s each on 4 vCPUs (AMD EPYC).", "def2-TZVPD single points in PySCF, in four functionals in SMD water, and in ωB97M-V also in C-PCM and a vacuum, 14 runs (26 to 35 atoms): 835 to 2,286 s each on 8 vCPUs (AMD EPYC, Intel Xeon).", "vibrations by B3LYP-D4 in C-PCM water, in PySCF, 6 runs (30 to 36 atoms): 1,683 to 2,811 s each on 32 vCPUs (AMD EPYC, Intel Xeon).", "vibrations by B3LYP-D4 in C-PCM water, in PySCF (29 atoms): 2,299 s on 16 vCPUs (AMD EPYC).", "a search of outer waters by a learned potential (OrbMol-v2, with a cheap continuum), 7 runs (43 to 69 atoms): 577 to 2,014 s each on 32 vCPUs (AMD EPYC).", "relaxation with outer waters by B3LYP-D4 in C-PCM water, in PySCF, 8 runs (66 to 69 atoms): 1,779 to 4,001 s each on 32 vCPUs (AMD EPYC, Intel Xeon).", "a search of outer waters by a learned potential (OrbMol-v2, with a cheap continuum), with a closed-shell stand-in for the centre, 4 runs (66 to 69 atoms): 1,321 to 3,258 s each on 32 vCPUs (AMD EPYC, Intel Xeon).", "def2-TZVPD single points in PySCF, in three functionals in SMD water, 3 runs (66 to 68 atoms): 2,126 to 2,402 s each on 32 vCPUs (AMD EPYC, Intel Xeon).", "vibrations with outer waters by B3LYP-D4 in C-PCM water, in PySCF, 13 runs (43 to 69 atoms): 1,061 to 8,408 s each on 32 vCPUs (AMD EPYC, Intel Xeon).", "relaxation with outer waters by B3LYP-D4 in C-PCM water, in PySCF, 3 runs (43 atoms): 378 to 845 s each on 16 vCPUs (AMD EPYC).", "def2-TZVPD single points in PySCF, in three functionals in SMD water, 3 runs (43 atoms): 897 to 1,159 s each on 8 vCPUs (AMD EPYC).", "a search by a learned potential (OrbMol-v2, with a cheap continuum), with single points and forces by B3LYP-D4 in C-PCM water in PySCF (39 atoms): 1,670 s on 16 vCPUs (AMD EPYC).", "a search by a learned potential (OrbMol-v2, with a cheap continuum and a closed-shell stand-in for the centre), with single points and forces by B3LYP-D4 in C-PCM water in PySCF (39 atoms): 2,587 s on 16 vCPUs (AMD EPYC).", "def2-TZVPD single points in PySCF, in four functionals in SMD water, and in ωB97M-V also in C-PCM and a vacuum (36 atoms): 1,507 s on 16 vCPUs (AMD EPYC).", "def2-TZVPD single points in PySCF, in three functionals in SMD water (69 atoms): 1,948 s on 60 vCPUs (Intel Xeon)."]}